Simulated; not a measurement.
{"formula": "Ca4RhPd2", "space_group": "R-3m", "property": "plasma frequency and Fermi velocity", "method": {"name": "r²SCAN", "program": "The DFT code and BoltzTraP2 26.3.1", "known_error": "In our tests on 28 metals, its plasma frequencies missed the measured ones by 13% in the median and were mostly too high, most of all in the magnets Fe and FeSn, at 1.7 and 2.6 times the measured."}, "notes": ["BoltzTraP2 interpolated the bands from 968 irreducible k-points. The sums over the Fermi surface are at 300 K, without spin–orbit coupling. The plasma frequency is Drude's, unscreened. All electrons are taken to have one mean free path λ, which isn't calculated. Correlations that make electrons heavier are left out."], "structure": {"cell": {"a": 4.93, "c": 24.09}, "sites": [["Ca", "6c", 0, 0, 0.1225], ["Ca", "6c", 0, 0, 0.3731], ["Rh", "3a", 0, 0, 0], ["Pd", "6c", 0, 0, 0.2519]], "relaxed_in": "r²SCAN", "starting_structure": "a calculated one from the Alexandria database"}, "values": {"plasma_frequency_eV": 2.7, "rms_fermi_velocity_1e5_m_per_s": 4.5, "resistivity_times_mean_free_path_1e-16_ohm_m2": 31.3, "lowest_plasma_frequency_eV": 2.57, "highest_plasma_frequency_eV": 2.76, "resistivity_times_mean_free_path_along_best_axis_1e-16_ohm_m2": 29.4, "resistivity_times_mean_free_path_along_worst_axis_1e-16_ohm_m2": 35.8}, "ground_state": {"method": "r²SCAN", "program": "dft", "energy_above_hull_meV_per_atom": 56, "magnetic_order": "none"}, "notes_on_the_results": {"notes": ["The plasma frequency is 2.76 eV in the ab plane and 2.57 along c, with a root mean square of 2.70. On their own k-mesh, these sums have 0.33 states per eV and atom at the Fermi level.", "The resistivity times λ is 29.4 × 10⁻¹⁶ Ω m² in the ab plane and 35.8 along c, with a harmonic mean of 31.3."]}, "run_times": {"this_property": ["r²SCAN single point with band energies, 2 runs (7 atoms, 256 k-points): 14 s (bands at 58 k-points) and 20 s (bands at 132 k-points) on 4 vCPUs (AMD EPYC).", "r²SCAN single point with band energies, 5 runs (7 atoms, 256 k-points): from 8 s (bands at 396 k-points) to 15 s (bands at 968 k-points) on 16 vCPUs (AMD EPYC), summing to 54 s.", "BoltzTraP2, band interpolation and Boltzmann transport, 4 runs (7 atoms, 4 bands): from 3 s (58 irreducible k-points) to 6 s (968 irreducible k-points) on 4 vCPUs (AMD EPYC), summing to 15 s.", "Together these used 18 vCPU-minutes."]}}